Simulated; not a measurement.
{"formula": "LaYV2O8", "space_group": "I-4m2", "property": "surface energy and band edges", "of": {"face": "(1 1 0)", "terminations": ["2 O, with YV at 0.91 Å beneath it as cut", "2 O, with LaV at 0.96 Å beneath it as cut"]}, "method": {"name": "r²SCAN on a slab, with HSE06 for the band edges that are marked so", "program": "dft", "known_error": "In our tests on ten faces, ionisation energies were on average 0.4 eV off in HSE06 and 0.8 in r²SCAN, and up to 1.1 and 1.7 too low (MgO), and seven faces' affinities 0.3 and 0.4 eV off on average, and up to 0.9 and 1.2; the surface energy is untested."}, "notes": ["The band edges are the crystal's own, and leave out the face's states in the gap, which either side may hold.", "The cut breaks 6.0 La–O (2.42 Å) and 6.0 Y–O (2.37 Å) bonds per nm², for the two new faces together.", "The slab's two sides differ, so its energy and stress are their means, and any pair of numbers is in the order of the terminations.", "The slab is bare and stoichiometric. A learned potential (PET-OMat) chose its cut and starting positions, from which r²SCAN relaxed it, with its middle held. A reconstruction may have been missed.", "The remaining notes are on the crystal's structure and ground state.", "In our tests on thirteen oxides of pentavalent V, the gap in r²SCAN was from 13% narrower than the measured one to 30% wider, and more often wider."], "structure": {"cell": {"a": 7.304, "c": 6.412}, "sites": [["La", "2a", 0, 0, 0], ["Y", "2c", 0, 0.5, 0.25], ["V", "2b", 0, 0, 0.5], ["V", "2d", 0, 0.5, 0.75], ["O", "8i", 0.1848, 0, 0.6645], ["O", "8i", 0.3242, 0, 0.0747]], "relaxed_in": "r²SCAN", "starting_structure": "a guess, made by putting other elements into another crystal's structure, and relaxing or resizing it with learned potentials", "slab": {"atoms": 36, "thickness_A": 15.5, "surface_cell": {"a": 6.08, "b": 6.08, "gamma": 116.3}}}, "values": {"mean_surface_energy_J_per_m2": 0.81, "ionisation_energy_eV": [8.23, 7.5], "electron_affinity_eV": [4.83, 4.11], "ionisation_energy_hse06_eV": [8.98, 8.23], "electron_affinity_hse06_eV": [4.45, 3.69], "filled_surface_states_above_valence_top_eV": 0.45, "mean_tensile_surface_stress_averaged_over_directions_N_per_m": 1.5, "outer_atoms_move_out_from_slab_middle_A": [{"O": 0.07}, {"O": -0.06}]}, "ground_state": {"method": "r²SCAN", "program": "dft", "energy_above_hull_meV_per_atom": 18, "magnetic_order": "none"}, "run_times": {"this_property": ["The learned potential PET-OMat, first guess at the structure, which DFT may not use (12 atoms): 8 s on 4 vCPUs (Intel Xeon).", "The learned potential PET-OMat, screening and relaxations of candidate slabs, 3 runs (at most 128 atoms): from 2.2 min (1 face) to 14 min (13 faces) on 16 vCPUs (AMD EPYC), summing to 20 min.", "r²SCAN relaxation in a fixed cell, 6 runs (9 k-points, cell with vacuum): from 7 s (24 atoms, 6 steps) to 68 s (60 atoms, 5 steps) on 16 vCPUs, summing to 2.7 min.", "r²SCAN single point, 8 runs: from 12 s (12 atoms, 80 k-points) to 61 s (36 atoms, 12 k-points, cell with vacuum) on 4 vCPUs (Intel Xeon), summing to 3.8 min.", "r²SCAN single point, 6 runs (cell with vacuum): from 11 s (36 atoms, 16 k-points) to 37 s (60 atoms, 16 k-points) on 16 vCPUs, summing to 2.2 min.", "r²SCAN single point with band energies, 3 runs (cell with vacuum): from 30 s (60 atoms, 16 k-points, bands at 13 k-points) to 44 s (36 atoms, 16 k-points, bands at 20 k-points) on 16 vCPUs, summing to 1.8 min.", "r²SCAN single point with band energies, 2 runs (12 atoms, bands at 1 k-point): 6 s (3×3×3 k-mesh) and 8 s (45 k-points) on 4 vCPUs (Intel Xeon).", "HSE06 single point with band energies (12 atoms, 3×3×3 k-mesh, bands at 2 k-points): 7 s on 16 vCPUs (AMD EPYC).", "HSE06 single point, 3 runs (4 k-points, cell with vacuum): from 11 s (24 atoms) to 30 s (36 atoms) on 16 vCPUs, summing to 57 s.", "Together these used 7.7 vCPU-hours.", "These runs were for 3 cuts of its faces together."]}}